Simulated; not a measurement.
{"formula": "Ta6VW", "space_group": "I4/mmm", "property": "orbital make-up of the electronic states", "method": {"name": "r²SCAN, with Löwdin's projections of the states", "program": "our DFT code", "known_error": "In our tests on 61 crystals, our DFT code and VASP agreed within 0.05 eV on a centre and 1 point on a share nine times in ten, but another choice of orbitals often changes a share by 10 to 60% of itself, and typically moves a centre by 0.1 eV, or by 0.3 for an early metal's d and 0.7 for a metal's p."}, "notes": ["Our DFT code projects the states on free atoms' orbitals, made orthogonal by Löwdin's method, and our own script averages over energy, so counts and shares are approximate.", "A shell's centre is the mean energy of the middle 80% of its filled states, over all its element's atoms, and its marks are the means around their 10% and 90% points. Its count includes its share of the bonds, so a formally empty shell has one too.", "Energies are from the Fermi level, and states are counted down to −17 eV. A shell may have gaps between its marks, so its centre is a mean and needn't be a level. Weight in a distant band can pull a mark far out, and the centre too.", "Densities of states are of both spins, and are converged to about 5%, except beside narrow peaks and in dips. Those at the Fermi level are averaged over about 0.1 eV, so beside a steep edge they take in its tail.", "The rest of the states lies in shells that aren't named, such as most elements' outer s, or in no orbital, as between the atoms. Most metals' empty p shells aren't projected on, so their neighbours' counts and shares take in part of that weight.", "These states are calculated without spin–orbit coupling, which would split Ta 5d and W 5d.", "The remaining notes are on the crystal's structure and ground state.", "r²SCAN can give a metal moments that are too large, or that the real one lacks, and can choose the wrong order."], "values": {"filled_shells": {"Ta 5d": {"electrons_per_atom": 4.0, "centre_eV": -1.88, "lower_mark_eV": -3.9, "upper_mark_eV": -0.4}, "V 3d": {"electrons_per_atom": 3.8, "centre_eV": -1.52, "lower_mark_eV": -3.4, "upper_mark_eV": -0.4}, "W 5d": {"electrons_per_atom": 5.1, "centre_eV": -2.01, "lower_mark_eV": -3.9, "upper_mark_eV": -0.6}}, "states_at_the_fermi_level_per_eV_per_atom": 0.89, "mean_states_per_eV_per_atom_in_ranges_from_the_fermi_level": {"−1.5 to 0 eV": 1.35, "−0.3 to 0 eV": 1.07, "0 to 0.3 eV": 0.89, "0 to 1.5 eV": 0.58}, "shares_at_the_fermi_level_percent": {"Ta 5d": 64, "V 3d": 12, "W 5d": 7, "the rest": 16}, "states_at_the_fermi_level_per_eV_per_atom_of_its_element": {"Ta 5d": 0.77, "V 3d": 0.86, "W 5d": 0.51}}, "structure": {"cell": {"a": 4.587, "c": 13.167}, "sites": [["Ta", "4e", 0, 0, 0.2497], ["Ta", "8g", 0, 0.5, 0.1203], ["V", "2a", 0, 0, 0], ["W", "2b", 0, 0, 0.5]], "relaxed_in": "r²SCAN", "starting_structure": "a calculated one from the Alexandria database"}, "ground_state": {"method": "r²SCAN", "program": "our DFT code", "energy_above_hull_meV_per_atom": 37, "magnetic_order": "antiferromagnetic"}, "notes_on_the_results": {"notes": ["Within 1.5 eV of the Fermi level the density of states, per eV and atom and averaged over about 0.1 eV, is highest (1.61) at −0.60 eV. It stays above half of that from −2.03 to +0.47 eV, which reaches beyond those 1.5 eV. Within 1.5 eV of the Fermi level it is lowest (0.34) at +1.20 eV."]}, "run_times": {"this_property": ["Our DFT code, r²SCAN single point with density of states (16 atoms, 256 k-points, 1,800-point k-mesh for the density of states, spin-polarised): 5.8 min on 16 vCPUs (AMD EPYC)."]}}